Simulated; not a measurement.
{"formula": "Ba2Ge", "space_group": "Pnma", "property": "point defect", "of": {"defect": "K on Ba's site", "site": ["Ba", "4c", 0.0173, 0.25, 0.1716]}, "method": {"name": "HSE06 supercell at one k-point, with the atoms held where r²SCAN left them after a search in PBEsol, and corrected for its size", "program": "VASP 6.6.1, with our DFT code for the band gap and the permittivities, and pydefect 0.10.1 for the correction", "known_error": "Only two deep acceptors' levels were checked, which were 0.06 and 0.13 eV deeper than measured."}, "notes": ["Only the nearest neighbours are listed, so longer bonds may be left out.", "A shallow level's depth isn't the hybrid's own, since the model takes its mass and permittivity from the study in r²SCAN."], "caution": "Some of these results are doubtful; see the notes after them.", "values": {"host_band_gap_eV": 0.31, "stable_charges": [0, -1], "transition_levels": [{"charges": "0/-1", "above_valence_band_eV": 0.0, "below_conduction_band_eV": 0.31, "kind": "shallow acceptor"}]}, "structure": {"cell": {"a": 8.485, "b": 5.443, "c": 10.143}, "sites": [["Ba", "4c", 0.0173, 0.25, 0.1716], ["Ba", "4c", 0.1466, 0.25, 0.5846], ["Ge", "4c", 0.2491, 0.25, 0.9017]], "relaxed_in": "r²SCAN", "starting_structure": "a measured one from the Crystallography Open Database"}, "ground_state": {"method": "r²SCAN", "program": "our DFT code", "energy_above_hull_meV_per_atom": 0, "magnetic_order": "none"}, "notes_on_the_results": {"notes": ["Charges from +1 to −1 were calculated, in a supercell of 48 atoms whose images lie 13.2 Å apart. There, at one mean-value k-point, away from Γ, VASP relaxed nine defect structures with PBEsol, and then, with r²SCAN, the best at each charge that the defect held. A relaxation stops, often at its first step in the second functional, once it is predicted to gain under 4 meV more in the first or 8 meV in the second, and that gain is counted. One that runs out of steps may have up to 50 meV left. The size correction (after Kumagai and Oba) uses a static permittivity of 25 to 38 by axis, from our DFT code's perturbation theory with r²SCAN. That functional gives this crystal a direct gap of only 0.19 eV, so the permittivity is a rough one, from a coarse k-mesh that avoids the points of high symmetry. Of two sites it is on the one that is lowest at a charge of −1, by 0.13 eV in PBEsol. Its other charges were started only there, and on another site its levels may differ.", "VASP then ran HSE06 on two of the defect's structures and on the perfect cell, with the atoms held. Those are the states that were stable in r²SCAN or might become so, and the hybrid hasn't tested any other charge. The valence-band top is the perfect cell's highest level, moved by r²SCAN's step from its k-point to the true top, and the gap of 0.3 eV is HSE06's by our DFT code.", "As the Fermi level rises through the gap, the defect's charge goes from 0 to −1. (0/−1) is shallow: no deeper state of its hole was found, and a hydrogen-like model with a calculated band mass of 0.43 free-electron masses binds it by under 0.01 eV. No positive state was found to be stable in the gap.", "Counting from the valence-band top, the study from r²SCAN's energies, in the same gap, has (0/−1) shallow, under 0.01 eV from the valence-band top by a hydrogen-like model.", "At a charge of −1, it has 5 Ge at 3.51 to 4.19 Å and 5 Ba at 3.84 to 4.03 Å, where Ba had 5 Ge at 3.37 to 4.10 Å and 5 Ba at 3.93 to 4.08 Å.", "In HSE06 some of the charge is in a band at a charge of 0, so that state is left out.", "These further numbers aren't settled. A state at a charge of 0 isn't counted, since some of the charge is in a band. If it is counted, then by HSE06's own states, at 0 and −1, (0/−1) lies 0.14 eV inside the valence band. The energy of so spread a hole depends on the cell. At its one k-point, the perfect crystal's highest filled level lies 0.30 eV below the valence-band top, and the hole gains up to 0.07 eV by exchange with itself.", "The remaining notes are on the crystal's structure and ground state.", "In r²SCAN, a gap as narrow as this crystal's is often half the real one, or less."]}, "run_times": {"this_property": ["Our DFT code, r²SCAN single point, 2 runs (12 atoms): 12 s (24 k-points) and 19 s (90 k-points) on 4 vCPUs (AMD EPYC).", "Our DFT code, HSE06 single point with band energies, 2 runs (12 atoms, 32 k-points): 1.9 min (bands at 2 k-points) and 2.0 min (bands at 4 k-points) on 32 vCPUs (AMD EPYC).", "Our DFT code, r²SCAN single point with band energies (12 atoms, 54 k-points, bands at 4 k-points): 17 s on 4 vCPUs (AMD EPYC).", "Our DFT code, r²SCAN DFPT permittivity and Born charges with their ground state (12 atoms, 24 k-points): 3.1 min on 16 vCPUs (AMD EPYC).", "Our DFT code, r²SCAN DFPT Γ-point phonons with their ground state (12 atoms, 24 k-points): 9.8 min on 16 vCPUs (AMD EPYC).", "pydefect, finite-size charge corrections, 9 runs: 2 to 3 s each on 4 vCPUs (AMD EPYC), summing to 23 s.", "Its runs, timed or not, include those on the perfect crystal, and the semilocal search for the defect's structures."]}}